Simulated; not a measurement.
{"formula": "Ba2Pt6InAs", "space_group": "R-3m", "property": "electric field gradients and quadrupole couplings", "method": {"name": "r²SCAN", "program": "dft", "known_error": "In our tests on 74 crystals, 83 quadrupole couplings of various elements lay typically 10% from the measured ones, and within 25% four times in five, though small ones can be far off."}, "notes": ["The gradients are for atoms at rest. Vzz is the tensor's principal value of largest size. A coupling is the size of eQVzz/h, for the isotope's tabulated quadrupole moment Q (Stone, IAEA, INDC(NDS)-0833, 2021).", "Spin–orbit coupling is left out, which can move the gradients at and beside Pt and In. In our tests it moved some heavy elements' by next to nothing, and Bi's in Bi₂Se₃ by over half."], "caution": "Some of these results are doubtful; see the notes after them.", "values": {"sites": {"Ba": {"Vzz_1e21_V_per_m2": -6.39, "asymmetry": 0.0, "isotope": "137Ba", "quadrupole_coupling_size_MHz": 36.5, "highest_NQR_line_MHz": 18.2}, "Pt": {"Vzz_1e21_V_per_m2": null}, "In": {"Vzz_1e21_V_per_m2": -21.0, "asymmetry": 0.0, "isotope": "115In", "quadrupole_coupling_size_MHz": 393, "highest_NQR_line_MHz": 65.4}, "As": {"Vzz_1e21_V_per_m2": 1.33, "asymmetry": 0.0, "Vzz_axis": "along c", "isotope": "75As", "quadrupole_coupling_size_MHz": 9.99, "highest_NQR_line_MHz": 5.0}}}, "structure": {"cell": {"a": 6.738, "c": 17.609}, "sites": [["Ba", "6c", 0, 0, 0.2883], ["Pt", "18h", 0.1343, 0.8657, 0.1226], ["In", "3a", 0, 0, 0], ["As", "3b", 0, 0, 0.5]], "relaxed_in": "r²SCAN", "starting_structure": "a calculated one from the Alexandria database"}, "ground_state": {"method": "r²SCAN", "program": "dft", "energy_above_hull_meV_per_atom": 73, "magnetic_order": "none"}, "notes_on_the_results": {"notes": ["In 10²¹ V/m², Vzz comes out as +18.0 (asymmetry 0.87) at Pt. That isn't given as a value, since it's what is left of large parts that cancel, on which our codes have disagreed.", "By Löwdin's projections, As's p orbital along the axis of Vzz holds 1.25 electrons, and the two across it 1.21 each on average. These counts move charge from anions to cations, so they compare only between sites with like neighbours, and to about 0.03 electron. In our tests an imbalance of under 0.2 electron followed the gradient poorly.", "At Ba and In, a coarser mesh of k-points may change the gradient by up to a quarter, or by 0.04 × 10²¹ V/m² where it is small.", "Where the asymmetry is near 1, Vzz's sign and axis say little."]}, "run_times": {"this_property": ["r²SCAN single point with electric field gradients, 2 runs (10 atoms): 13 s (1,024 k-points) and 20 s (12×12×12 k-mesh) on 16 vCPUs (Intel Xeon).", "r²SCAN single point (10 atoms, 432 k-points): 41 s on 4 vCPUs (Intel Xeon).", "Together these used 12 vCPU-minutes."]}}